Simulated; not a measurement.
{"formula": "Rb2Li2TiSe4", "space_group": "P4_2/mcm", "property": "spin–orbit splittings at the band edges", "method": {"name": "r²SCAN with spin–orbit coupling", "program": "dft", "known_error": "In our tests on 11 semiconductors with no atom heavier than tellurium, r²SCAN's split-off energies were typically 5% under the measured ones (in Carrier and Wei, arXiv:cond-mat/0403409), while its gaps are usually too narrow, and its spin splittings have had only one test against measurement (Sakano et al., arXiv:1205.3005)."}, "notes": ["The bands, and so the gap, were made self-consistent with spin–orbit coupling, with no atom moved.", "The crystal has an inversion, which with time reversal keeps every level twofold, so no band's spins are split.", "The remaining notes are on the crystal's structure and ground state.", "The gap in r²SCAN+rVV10 is typically 20 to 30% too narrow, by our tests."], "structure": {"cell": {"a": 6.097, "c": 13.425}, "sites": [["Rb", "4i", 0.264, 0.264, 0], ["Li", "4e", 0, 0.5, 0.25], ["Ti", "2b", 0, 0, 0.25], ["Se", "8o", 0.2275, 0.2275, 0.3509]], "relaxed_in": "r²SCAN+rVV10", "starting_structure": "a guess, made by putting other elements into another crystal's structure, and relaxing or resizing it with learned potentials"}, "values": {"r²SCAN_gap_without_the_coupling_eV": 2.05, "r²SCAN_gap_with_the_coupling_eV": 2.04, "valence_top_at": "X", "conduction_bottom_at": "Γ", "valence_spin_splitting_meV": 0, "valence_spin_splitting_coefficient_α_eV_Å": 0, "conduction_spin_splitting_meV": 0, "conduction_spin_splitting_coefficient_α_eV_Å": 0}, "ground_state": {"method": "r²SCAN+rVV10", "program": "dft", "energy_above_hull_meV_per_atom": 0, "magnetic_order": "none"}, "notes_on_the_results": {"notes": ["Without the coupling, neither edge is a threefold level that lies clear of the other bands, so no split-off energy is given."]}, "run_times": {"this_property": ["r²SCAN single point, 2 runs (18 atoms): 10 s (18 k-points) and 24 s (72 k-points) on 4 vCPUs (Intel Xeon).", "r²SCAN single point with band energies (18 atoms, 18 k-points, bands at 31 k-points): 8 s on 16 vCPUs (AMD EPYC).", "r²SCAN single point with band energies, 2 runs (18 atoms, 18 k-points): 24 s (bands at 13 k-points) and 26 s (bands at 15 k-points) on 4 vCPUs (Intel Xeon).", "r²SCAN+SOC single point with band energies (18 atoms, 18 k-points, with a search for the band edges over many further k-points): 11 s on 16 vCPUs (AMD EPYC).", "Together these used 11 vCPU-minutes."]}}